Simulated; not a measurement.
{"formula": "Ta2CuAu", "space_group": "P4mm", "property": "optical response and colour of a metal", "method": {"name": "r²SCAN", "program": "dft", "known_error": "In our tests on 21 metals, its reflectance near 633 nm missed the measured one by 4 percentage points in the median, but by 19 to 28 in copper, TiN and AuAl₂, and in an earlier test by 38 in VN."}, "notes": ["The spectrum is that of independent particles, without local fields or spin–orbit coupling. The free electrons' damping isn't calculated, but taken as 0.1 eV. The transitions between bands are smeared by 0.1 eV, and their lifetimes, which would smooth peaks and dips, are left out.", "A reflectance is a flat surface's at normal incidence, and the colour is that of its mirror reflection in daylight. They and ε are means over polarisations. The film is free-standing and has that mean ε, and the sunlight is AM1.5G. The sphere is far smaller than the wavelength, and a value for a range is a mean over photon energy.", "r²SCAN puts the filled d bands of Cu and Au too high, so any transitions from them begin too low, in a true metal by some tenths of an eV.", "The lowest plasmon is taken as the first energy at which ε₁ rises through zero with an ε₂ under 2, or under 5 if that zero is sharp. The strongest peak of energy loss can lie far higher. Over 8 eV ε₁ often grazes zero, so the plasmon can be many eV wide, and another zero could have counted. Its energy hasn't been tested against measurement."], "values": {"unscreened_plasma_energy_of_free_electrons_eV": 6.17, "least_unscreened_plasma_energy_over_polarisations_eV": 4.97, "polarisation_of_plasmon_and_onset": "across c", "lowest_plasmon_eV": 16.12, "interband_onset_eV": null, "reflectance_percent": {"450 nm": 57, "550 nm": 59, "633 nm": 59, "650 nm": 59}, "permittivity_at_633_nm": {"ε1": -2.3, "ε2": 25}, "interband_ε2": {"0.5 eV": 47, "0.75 eV": 32, "1 eV": 27, "1.25 eV": 21, "1.5 eV": 23, "2 eV": 24, "3 eV": 15, "5 eV": 12}, "plasmonic_quality_−ε1/ε2_at_633_nm": 0.09, "colour_CIELAB": {"L*": 81, "a*": 1, "b*": 1, "C*": 2}, "sunlight_absorbed_by_an_opaque_piece_percent": 37, "daylight_through_a_10_nm_film_percent": 20, "width_of_hyperbolic_range_eV": 0.0, "absorption_of_a_small_sphere_in_water_um2_per_um3": {"400 to 700 nm": 14, "700 to 1350 nm": 5.2}, "mean_interband_ε2_from_800_to_2500_nm": 28}, "structure": {"cell": {"a": 2.84, "c": 8.042}, "sites": [["Ta", "1a", 0, 0, 0], ["Ta", "1b", 0.5, 0.5, 0.2797], ["Cu", "1a", 0, 0, 0.5107], ["Au", "1b", 0.5, 0.5, 0.7381]], "relaxed_in": "r²SCAN", "starting_structure": "a calculated one from the Alexandria database"}, "ground_state": {"method": "r²SCAN", "program": "dft", "energy_above_hull_meV_per_atom": 82, "magnetic_order": "none"}, "notes_on_the_results": {"notes": ["The free electrons' plasma energy is 6.17 eV (6.7 across c and 5.0 along c). The plasmon is given for light polarised across c, where the crystal conducts best. That polarisation's ε₁ first rises through zero at 1.69 eV, but with an ε₂ of 21 that is too damped to count as a plasmon. The lowest zero that is sharp, or has little loss, is the plasmon at 16.12 eV.", "Up to 8 eV, the mean ε₂ of the transitions between bands has a local peak of 13 at 5.2 eV. For light polarised across c, the ε₂ of the transitions between bands is already over 1 at 0.3 eV, the lowest energy that is looked at, so no onset is given. A clear window, in which it stays under 1 just above the plasmon, is looked for only where the plasmon lies under 5 eV.", "At 633 nm, depending on the polarisation, it reflects 57% across c and 62% along c, a contrast of 5 points.", "Between 0.5 and 5 eV, a small sphere of it in water absorbs with its most prominent peak at 4.36 eV, where its cross-section for each volume is 46 μm² per μm³ and ε is −1.8 + 9.1i for the polarisation that absorbs most. The sphere's plasmon needs ε₁ near −3.5 and a small ε₂.", "From 1.14 eV to 1.88 eV, ε₁ is negative for one polarisation and positive for another, and that is the widest of several such stretches. But to count as hyperbolic it has to be larger in size than ε₂ in both, and no such range is 0.05 eV wide. Within that stretch it comes nearest at 1.40 eV, where ε is −8.2 + 19i across c and 8.1 + 31i along c.", "The remaining notes are on the crystal's structure and ground state.", "The crystal's relaxation began in space group Cmm2 with 4 atoms in the primitive cell, and ended within 0.03 Å of the higher symmetry of space group P4mm."]}, "run_times": {"this_property": ["r²SCAN single point with independent-particle optics (4 atoms, 968 k-points, 484-point k-mesh for the optics, 65 bands, k·p interpolation between the k-points): 2.5 min on 4 vCPUs (Intel Xeon)."]}}